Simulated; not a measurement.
{"formula": "Au6Zn2Ga", "space_group": "C2/m", "property": "electric field gradients and quadrupole couplings", "method": {"name": "r²SCAN", "program": "dft", "known_error": "These runs use's own PAW data, which differ from the ground state's."}, "notes": ["The gradients are for atoms at rest. Vzz is the tensor's principal value of largest size. A coupling is the size of eQVzz/h, for the isotope's tabulated quadrupole moment Q (Stone, IAEA, INDC(NDS)-0833, 2021). A site's number counts its element's sites in the structure's order.", "Spin–orbit coupling is left out, which can move the gradients at and beside Au. In our tests it moved some heavy elements' by next to nothing, and Bi's in Bi₂Se₃ by over half."], "caution": "Some of these results are doubtful; see the notes after them.", "values": {"sites": {"Au1": {"Vzz_1e21_V_per_m2": 2.73, "asymmetry": 1.0, "isotope": "197Au", "quadrupole_coupling_size_MHz": 36.1, "highest_NQR_line_MHz": 20.8}, "Au2": {"Vzz_1e21_V_per_m2": -6.16, "asymmetry": 0.05, "Vzz_axis": "towards a neighbouring Au", "isotope": "197Au", "quadrupole_coupling_size_MHz": 81.5, "highest_NQR_line_MHz": 40.7}, "Au3": {"Vzz_1e21_V_per_m2": 9.86, "asymmetry": 0.47, "Vzz_axis": "at 51° to its shortest bond (to Ga)", "isotope": "197Au", "quadrupole_coupling_size_MHz": 130, "highest_NQR_line_MHz": 67.6}, "Zn": {"Vzz_1e21_V_per_m2": 2.04, "asymmetry": 0.34, "isotope": "67Zn", "quadrupole_coupling_size_MHz": 6.01, "highest_NQR_line_MHz": 1.76}, "Ga": {"Vzz_1e21_V_per_m2": 7.9, "asymmetry": 0.34, "isotope": "69Ga", "quadrupole_coupling_size_MHz": 32.7, "highest_NQR_line_MHz": 16.6}}}, "structure": {"cell": {"a": 9.109, "b": 4.06, "c": 8.364, "beta": 103.41}, "sites": [["Au", "4i", 0.0174, 0, 0.3157], ["Au", "4i", 0.3396, 0, 0.4363], ["Au", "4i", 0.3495, 0, 0.0851], ["Zn", "4i", 0.3013, 0, 0.7529], ["Ga", "2a", 0, 0, 0]], "relaxed_in": "r²SCAN", "starting_structure": "a calculated one from the Alexandria database"}, "ground_state": {"method": "r²SCAN", "program": "dft", "energy_above_hull_meV_per_atom": 46, "magnetic_order": "none"}, "notes_on_the_results": {"notes": ["At Au1, a coarser mesh of k-points changes the gradient by 7%.", "By Löwdin's projections in the DFT code, Au1's d orbitals hold 9.74 electrons, and dxy + dx²−y² − (dxz + dyz)/2 − dz² is +0.03, with z along the axis of Vzz; Au2's d orbitals hold 9.78 electrons, and dxy + dx²−y² − (dxz + dyz)/2 − dz² is 0.00, with z along the axis of Vzz; Au3's d orbitals hold 9.70 electrons, and dxy + dx²−y² − (dxz + dyz)/2 − dz² is 0.00, with z along the axis of Vzz. These counts move charge from anions to cations, so they compare only between sites with like neighbours, and to about 0.03 electron. A positive imbalance makes Vzz more positive, but uneven p orbitals, which aren't counted, often outweigh it.", "The gradient at Au1, Au2 and Au3 is less sure than the known error says. Those of linear gold(I) were 11 to 38% too small, and those of square-planar gold(III) up to 1.9 mm/s off, most of all where the measured one is near zero.", "At Zn and Ga, a coarser mesh of k-points may change the gradient by up to a quarter, or by 0.04 × 10²¹ V/m² where it is small.", "Where the asymmetry is near 1, Vzz's sign and axis say little.", "The remaining notes are on the crystal's structure and ground state.", "Another structure of this formula, one from Alexandria in space group C2/c, lies 13 meV per atom below the crystal."]}, "run_times": {"this_property": ["r²SCAN single point with electric field gradients (9 atoms, 2,700 k-points): 45 s on 16 vCPUs (Intel Xeon).", "r²SCAN single point with electric field gradients on a coarser k-mesh as a check (9 atoms, 1,296 k-points): 75 s on 4 vCPUs (Intel Xeon).", "r²SCAN single point (9 atoms, 576 k-points): 27 s on 16 vCPUs (Intel Xeon).", "Together these used 24 vCPU-minutes."]}}